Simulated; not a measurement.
{"formula": "Cu2In2SeS3", "space_group": "C2", "property": "point defect", "of": {"defect": "Se on S's site", "site": ["S", "4c", 0.25, 0.7368, 0.7243]}, "method": {"name": "r²SCAN supercell at one k-point, searched from several starting structures in PBEsol, corrected for its size, and set against HSE06's band edges", "program": "VASP 6.6.1, with our DFT code for the band edges and the permittivity, and pydefect 0.10.1 for the correction", "known_error": "This sort of defect wasn't checked systematically, but donors' levels deeper than 0.1 eV were 0.4 eV from measured ones on average, and anion vacancies' 0.6 eV; formation energies were 0.5 eV off for Schottky and Frenkel pairs, nearly all in halides, and a like calculation of neutral oxygen vacancies was 0.8 eV off."}, "notes": ["An electron that might trap itself beside it wasn't sought. Only the nearest neighbours are listed, so longer bonds may be left out.", "The remaining notes are on the crystal's structure and ground state.", "r²SCAN puts Cu's and Ag's filled d levels too high, so such a compound's gap is typically 0.6 to 1.1 eV too narrow, and can close."], "caution": "Some of these results are doubtful; see the notes after them.", "structure": {"cell": {"a": 12.565, "b": 5.593, "c": 5.586, "beta": 116.28}, "sites": [["Cu", "4c", 0.1324, 0, 0.3984], ["In", "4c", 0.1263, 0.4805, 0.8717], ["Se", "2a", 0, 0.7727, 0], ["S", "2b", 0, 0.2086, 0.5], ["S", "4c", 0.25, 0.7368, 0.7243]], "relaxed_in": "r²SCAN", "starting_structure": "a calculated one from the Open Quantum Materials Database"}, "values": {"host_band_gap_eV": 1.09, "stable_charges": [0], "transition_levels": [], "formation_energy_with_fermi_level_at_valence_band_top_eV": {"0": 0.03}, "formation_energy_with_fermi_level_in_mid_gap_eV": 0.03, "growth_for_these_energies": {"favours_the_defect": "most", "chemical_potentials_from_elements_at_0_K_eV": {"Se": 0.0, "S": -0.16}, "in_equilibrium_with": ["solid CuInSe₂ from the Materials Project"]}}, "ground_state": {"method": "r²SCAN", "program": "our DFT code", "energy_above_hull_meV_per_atom": 3, "magnetic_order": "none"}, "notes_on_the_results": {"notes": ["Charges from +2 to −2 were calculated, in a supercell of 48 atoms whose images lie 10.5 Å apart. There, at one mean-value k-point, away from Γ, VASP relaxed 14 defect structures with PBEsol, and then, with r²SCAN, the best at each charge that the defect held. A relaxation stops, often at its first step in the second functional, once it is predicted to gain under 4 meV more in the first or 8 meV in the second, and that gain is counted. One that runs out of steps may have up to 50 meV left. The size correction (after Kumagai and Oba) uses a static permittivity of 11.1 to 11.9 by axis, from our DFT code's perturbation theory with r²SCAN. That functional gives this crystal a direct gap of only 0.29 eV, so the permittivity is a rough one, from a coarse k-mesh that avoids the points of high symmetry. Of two sites it is on the one that is lowest at a charge of 0, by 0.01 eV in PBEsol. Its other charges were started only there, and on another site its levels may differ.", "Aligned by the mean electrostatic potential, HSE06's valence-band top lies 0.66 eV below r²SCAN's, and its conduction-band bottom 0.12 eV above r²SCAN's, whose gap is 0.30 eV with the supercell's settings. Unless it is said below, a deep level stays put while those edges move, so its depth changes by that edge's shift.", "The defect is neutral at every Fermi level, with no level in the gap.", "At a charge of 0, it has 2 Cu at 2.42 to 2.46 Å and 2 In at 2.59 Å, where S had 2 Cu at 2.30 Å and 2 In at 2.50 Å.", "These energies put the crystal 3 meV per atom above its competing phases of other formulas, which is within the functional's error, so it is taken as level with them, which narrows the chemical potentials' range or fixes them."]}, "run_times": {"this_property": ["Our DFT code, r²SCAN single point (8 atoms, 48 k-points): 8 s on 4 vCPUs (AMD EPYC).", "Our DFT code, HSE06 single point (8 atoms, 100 k-points): 77 s on 16 vCPUs (AMD EPYC).", "Our DFT code, r²SCAN single point with band energies (8 atoms, 135 k-points, bands at 4 k-points): 17 s on 4 vCPUs (AMD EPYC).", "Our DFT code, r²SCAN DFPT permittivity and Born charges with their ground state (8 atoms, 48 k-points): 1.9 min on 16 vCPUs (AMD EPYC).", "Our DFT code, r²SCAN DFPT Γ-point phonons with their ground state (8 atoms, 48 k-points): 12 min on 16 vCPUs (AMD EPYC).", "pydefect, finite-size charge corrections, 12 runs: 1 to 2 s each on 4 vCPUs (AMD EPYC), summing to 16 s.", "Its runs, timed or not, include those on the perfect crystal, and any on an element, but not those behind its hull of competing phases."]}}